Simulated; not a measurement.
{"formula": "CsCdInBr6", "space_group": "P312", "property": "spin–orbit splittings at the band edges", "method": {"name": "r²SCAN with spin–orbit coupling", "program": "our DFT code", "known_error": "In our tests on 11 semiconductors with no atom heavier than tellurium, r²SCAN's split-off energies were typically 5% under the measured ones (in Carrier and Wei, arXiv:cond-mat/0403409), while its gaps are usually too narrow, and its spin splittings have had only one test against measurement (Sakano et al., arXiv:1205.3005)."}, "notes": ["The bands, and so the gap, were made self-consistent with spin–orbit coupling, with no atom moved.", "Coordinates of k are in the reciprocal axes of the conventional cell.", "The remaining notes are on the crystal's structure and ground state.", "The gap of a halide in r²SCAN+rVV10 is typically 25 to 35% too narrow, by our tests."], "structure": {"cell": {"a": 6.992, "c": 8.135}, "sites": [["Cs", "1a", 0, 0, 0], ["Cd", "1d", "1/3", "2/3", 0.5], ["In", "1f", "2/3", "1/3", 0.5], ["Br", "6l", 0.3676, 0.0087, 0.6928]], "relaxed_in": "r²SCAN+rVV10", "starting_structure": "a calculated one from the Alexandria database"}, "values": {"r²SCAN_gap_without_the_coupling_eV": 3.35, "r²SCAN_gap_with_the_coupling_eV": 3.22, "valence_top_at": "near k = (0, 0, 0.33)", "conduction_bottom_at": "Γ", "valence_spin_splitting_meV": 11, "valence_spin_splitting_coefficient_α_eV_Å": "under 0.05", "conduction_spin_splitting_meV": 0, "conduction_spin_splitting_coefficient_α_eV_Å": "under 0.05"}, "ground_state": {"method": "r²SCAN+rVV10", "program": "our DFT code", "energy_above_hull_meV_per_atom": 50, "magnetic_order": "none"}, "repeats": [{"of": "a study of the band edges with spin–orbit coupling", "report": ["VASP calculated the crystal again in r²SCAN with spin–orbit coupling, self-consistently and with no atom moved. VASP's levels were taken at the k-points of our DFT code's edges. The bands without the coupling are our DFT code's, and so is the finding of which levels have opposed spins.", "Band gap with the coupling: 3.21 eV, indirect, from a point near k = (0, 0, 0.33) to Γ. At the conduction edge's k-point the direct gap is only 11 meV wider. Here k is in the reciprocal axes of the conventional cell.", "Without the coupling, neither edge is a threefold level that lies clear of the other bands, so no split-off energy is given.", "Spins at the valence edge: the band's two branches lie 11 meV apart. The edge lies 0.129 Å⁻¹ from A, where time reversal makes them meet, and 3.8 meV higher than the band there. Near A they have no splitting that is linear in k, or one with a coefficient under 0.05 eV Å. The fit gives about 0.045, which is too small for this tool to resolve.", "Spins at the conduction edge: the band's two branches lie within 1 meV of each other. Near Γ they have no splitting that is linear in k, or one with a coefficient under 0.05 eV Å. The fit gives about 0.012, which is too small for this tool to resolve."]}], "notes_on_the_results": {"notes": ["Without the coupling, neither edge is a threefold level that lies clear of the other bands, so no split-off energy is given.", "Spins at the valence edge: the band's two branches lie 11 meV apart. The edge lies 0.129 Å⁻¹ from A, where time reversal makes them meet, and 3.7 meV higher than the band there. Near A they have no splitting that is linear in k, or one with a coefficient under 0.05 eV Å. The fit gives about 0.046, which is too small to be resolved here.", "Spins at the conduction edge: the band's two branches lie within 1 meV of each other. Near Γ they have no splitting that is linear in k, or one with a coefficient under 0.05 eV Å. The fit gives about 0.017, which is too small to be resolved here."]}, "run_times": {"this_property": ["Our DFT code, r²SCAN single point, 2 runs (9 atoms): 5 s (48 k-points) and 20 s (150 k-points) on 4 vCPUs.", "Our DFT code, r²SCAN single point with band energies, 3 runs (9 atoms, 48 k-points): from 7 s (bands at 12 k-points) to 15 s (bands at 21 k-points) on 4 vCPUs, summing to 33 s.", "Our DFT code, r²SCAN+SOC single point with band energies (9 atoms, 48 k-points, with a search for the band edges over many further k-points): 13 s on 16 vCPUs (AMD EPYC).", "Together these used 7.3 vCPU-minutes."]}}